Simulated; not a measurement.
{"formula": "AgZnInTe3", "space_group": "Cm", "property": "surface energy and band edges", "of": {"face": "(1 1 2)", "terminations": ["AgZnInTe3, with AgZnInTe3 at 2.24 Å beneath it as cut", "AgZnInTe3, with AgZnInTe3 at 2.24 Å beneath it as cut"]}, "method": {"name": "r²SCAN+rVV10 on a slab, with HSE06 for the band edges that are marked so", "program": "dft", "known_error": "In our tests on ten faces, ionisation energies were on average 0.4 eV off in HSE06 and 0.8 in r²SCAN, and up to 1.1 and 1.7 too low (MgO), and seven faces' affinities 0.3 and 0.4 eV off on average, and up to 0.9 and 1.2; the surface energy is untested."}, "notes": ["The slab's two sides end in the same planes, but their atoms may lie differently, so its energy and stress are their means, and any pair of numbers has one for each.", "The slab is bare and stoichiometric. A learned potential (PET-OMat) chose its cut and starting positions, from which r²SCAN+rVV10 relaxed it, with its middle held. A reconstruction may have been missed.", "The remaining notes are on the crystal's structure and ground state.", "r²SCAN+rVV10 puts Cu's and Ag's filled d levels too high, so such a compound's gap is typically 0.6 to 1.1 eV too narrow, and can close.", "With spin–orbit coupling a gap in r²SCAN+rVV10 is usually too narrow, so it needn't be nearer the real one than the gap without."], "caution": "Some of these results are doubtful; see the notes after them.", "structure": {"cell": {"a": 14.823, "b": 4.45, "c": 6.367, "beta": 115.52}, "sites": [["Ag", "2a", 0, 0, 0], ["Zn", "2a", 0.3389, 0, 0.3382], ["In", "2a", 0.6688, 0, 0.6552], ["Te", "2a", 0.1746, 0, 0.9364], ["Te", "2a", 0.4945, 0, 0.2489], ["Te", "2a", 0.8377, 0, 0.5656]], "relaxed_in": "r²SCAN+rVV10", "starting_structure": "a calculated one, made by putting other elements into a structure from the Materials Project or the Crystallography Open Database and relaxing it with the learned potential PET-OMat", "slab": {"atoms": 48, "thickness_A": 17.9, "surface_cell": {"a": 7.74, "b": 10.94, "gamma": 89.6}}}, "values": {"mean_surface_energy_J_per_m2": 0.41, "ionisation_energy_eV": [4.81, 5.23], "electron_affinity_eV": [4.24, 4.66], "ionisation_energy_hse06_eV": [5.07, 5.51], "electron_affinity_hse06_eV": [4.05, 4.49], "mean_tensile_surface_stress_averaged_over_directions_N_per_m": 0.4, "outer_atoms_move_out_from_slab_middle_A": [{"Te": {"least": 0.14, "greatest": 0.31}, "In": -0.7, "Ag": -0.59, "Zn": -0.61}, {"Te": {"least": 0.0, "greatest": 0.62}, "In": -0.8, "Ag": -0.61, "Zn": -0.59}]}, "ground_state": {"method": "r²SCAN+rVV10", "program": "dft", "energy_above_hull_meV_per_atom": 14, "magnetic_order": "none"}, "notes_on_the_results": {"notes": ["Those differ slightly, which adds to the error of any difference between the runs, and can by itself fail a check.", "Relaxing forms new Ag–Ag bonds of 3.07 Å.", "The cut breaks 2.4 Ag–Te (2.75 to 2.78 Å), 2.4 In–Te (2.76 to 2.83 Å) and 2.4 Zn–Te (2.66 to 2.67 Å) bonds per nm², for the two new faces together.", "The values leave out spin–orbit coupling, which takes the crystal's gap from 0.57 to 0.45 eV, and can move both band edges."]}, "run_times": {"this_property": ["The learned potential PET-OMat, first guess at the structure, which DFT may not use (6 atoms): 8 s on 4 vCPUs (Intel Xeon).", "The learned potential PET-OMat, screening and relaxations of candidate slabs, 5 runs (at most 128 atoms): from 35 s (1 face) to 3.0 min (15 faces) on 16 vCPUs, summing to 5.8 min.", "r²SCAN+rVV10 relaxation in a fixed cell (30 atoms, 8 k-points, cell with vacuum, 6 steps): 2.4 min on 4 vCPUs (Intel Xeon 6975P-C).", "r²SCAN+rVV10 relaxation in a fixed cell (48 atoms, 8 k-points, cell with vacuum, 6 steps): 66 s on 16 vCPUs (AMD EPYC).", "r²SCAN+rVV10 single point, 4 runs: from 13 s (6 atoms, 240 k-points) to 70 s (48 atoms, 15 k-points, cell with vacuum) on 16 vCPUs, summing to 2.6 min.", "r²SCAN+rVV10 single point, 9 runs: from 28 s (6 atoms, 168 k-points) to 5.5 min (6 atoms, 1,092 k-points) on 4 vCPUs, summing to 16 min.", "r²SCAN+rVV10 single point, 5 runs: from 4 s (18 atoms, 117 k-points, cell with vacuum) to 11 s (48 atoms, 49 k-points, cell with vacuum) on one H100 GPU, summing to 32 s.", "r²SCAN+rVV10 single point with band energies, 2 runs (48 atoms, bands at 17 k-points, cell with vacuum): 1.9 min (12 k-points) and 2.2 min (15 k-points) on 16 vCPUs (AMD EPYC).", "HSE06 single point with band energies (6 atoms, 72 k-points, bands at 1 k-point): 19 s on 16 vCPUs (AMD EPYC).", "HSE06 single point, 2 runs: 37 s (6 atoms, 72 k-points) and 16 min (30 atoms, 6 k-points, cell with vacuum) on 16 vCPUs (AMD EPYC).", "r²SCAN+rVV10 single point with band energies, 2 runs (6 atoms, bands at 1 k-point): 8 s (72 k-points) and 13 s (135 k-points) on 4 vCPUs.", "r²SCAN+rVV10 single point, 12 runs: from 13 s (12 atoms, 96 k-points) to 4.0 min (48 atoms, 49 k-points, cell with vacuum) on 16 vCPUs (AMD EPYC), summing to 16 min.", "r²SCAN+rVV10 single point (6 atoms, 168 k-points): 27 s on 4 vCPUs (AMD EPYC).", "r²SCAN+rVV10 relaxation in a fixed cell, 2 runs (9 k-points, cell with vacuum, 6 steps): 52 s (30 atoms) and 2.0 min (48 atoms) on 16 vCPUs (AMD EPYC).", "HSE06 single point (30 atoms, 6 k-points, cell with vacuum): 2.5 min on 16 vCPUs (AMD EPYC).", "Together these used 15 vCPU-hours and 32 s of an H100.", "These runs were for 8 cuts of its faces together."]}}